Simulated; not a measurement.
{"material": "YNi₃ on InGaAs₂(001)", "family": "metallic compounds on III–V and II–VI semiconductors", "design": {"semiconductor": "InGaAs2", "face": "(001)", "contact": "YNi3"}, "name": "YNi₃ on InGaAs₂(001)", "semiconductor": "InGaAs2", "semiconductor_face": "(001)", "contact": "YNi3", "contact_structure": "relaxed from COD 2310248", "contact_space_group": "R-3m", "spin": "none, so any magnetic order is left out", "terminating_element": null, "segregated_element": null, "method": "Periodic cells of alternating semiconductor and contact, each with two interfaces and its own orientation of the contact, which takes the strain. The learned potential PET-MAD chose each cell's endings and arrangement. Our DFT code then relaxed all but the semiconductor's middle in r²SCAN (PAW, 480 eV). A barrier joins r²SCAN's Fermi level to the bulk's HSE06 band edges through the electrostatic potential in that middle, with spin–orbit coupling in the valence edge. It and the interface energy are means of the cell's two interfaces. The interface energy is against the bulk semiconductor and the strained contact, whose strain energy is the learned potential's, at the chemical potentials given, which are in the middle of any range that is left free, and against the pure element for any added atoms. That with no reservoir has each cell at the potentials that favour it least, of those that the two crystals allow with the difference between the two mixed elements held as given. A relaxation has settled once its forces are under 0.12 eV/Å and the next step promises under 0.03 eV, or once they are under 0.35 eV/Å and two steps have gained under 0.03 eV.", "check_against_measurements": {"summary": "This method failed its comparison with measurements on such contacts. Against 47 published barriers of cleanly laid contacts on III–V crystals, nearly all pure metals and two on an antimony-covered face, it was 0.30 eV off (root mean square), and 0.19 eV too low on average. The difference between two contacts on one crystal was 0.22 eV off, which is worse than the 0.17 eV of predicting none, though the difference between two semiconductors under one metal did beat that. These compounds, the ordered alloys and interface energies are unchecked. So these values are this method's, and aren't known to be a real contact's.", "properties": {}}, "notes": ["arsenic's chemical potential is against its layers as r²SCAN relaxed them, which lie much further apart than in grey arsenic", "every interface is clean and at 0 K; the search lets the outer 3 to 4 Å of each crystal mix, which for a reactive metal can take up most or all of the contact, as that may be only 11 Å thick", "the search is short and can miss the lowest arrangement, and the barriers have no image lowering or band bending", "the k-mesh is shifted to leave out the zone's centre, so states at a band's very edge aren't sampled; a negative barrier means that the Fermi level lies in the band, and its size is rough", "VASP supplied the band edges' small steps from the k-mesh to the true extrema, and the spin–orbit shift", "the two mixed elements' chemical potentials differ as the energies of formation of InAs and GaAs do, or as nearly as the contact allows", "InGaAs₂ is an ordered crystal, which stands for the alloy with equal parts"], "caution": "Some of these results are doubtful; see the notes after them.", "electron_barrier_eV": -0.35, "hole_barrier_eV": 0.87, "hse06_band_gap_eV": 0.52, "interface_energy_J_per_m2": -0.34, "interface_energy_with_no_reservoir_J_per_m2": 0.41, "values_are": "means over the cells", "cells_without_a_result": 0, "barrier_standard_error_eV": 0.14, "barrier_standard_error_is": "from the 0.14 eV by which such a contact's cells usually scatter", "chemical_potentials_against_the_elements_eV": {"In": -0.36, "Ga": -0.49, "As": -0.36, "Y": -0.72, "Ni": -0.24}, "cells": [{"contact_face": "(0001)", "contact_strains_percent": [1.1, -2.7], "area_angstrom2": 103.5, "formula": "As56Ga24In24Ni95Y41", "electron_barrier_eV": -0.35, "hole_barrier_eV": 0.87, "interface_energy_J_per_m2": -0.34, "rough_electron_barriers_at_the_semiconductors_upper_and_lower_faces_from_the_field_in_its_middle_eV": [-0.44, -0.26], "k_mesh": [4, 2, 1], "largest_force_eV_per_angstrom": 0.076, "relaxation_settled": true, "thickest_mixed_layer_angstrom": 2.8, "contact_atoms": 136, "contact_atoms_over_3.6_angstrom_from_the_semiconductors": 102, "structure_from_the_learned_potential": {"lattice_angstrom": [[-8.308, 0.0, 0.0], [-4.154, -12.462, 0.0], [0.263, -5.964, 45.144]], "species": ["Ni", "Ni", "Ni", "Ni", "Ni", "Ni", "Ni", "Ni", "Ni", "Ni", "Ni", "Ni", "Ni", "Ni", "Ni", "Y", "Y", "Y", "Y", "Y", "Ni", "Ni", "Ni", "Ni", "Ni", "Y", "As", "Y", "As", "Y", "As", "As", "As", "As", "Y", "As", "Y", "Y", "In", "In", "In", "In", "As", "As", "As", "As", "As", "As", "In", "In", "Ga", "Ga", "Ga", "Ga", "Ga", "Ga", "As", "As", "As", "As", "As", "As", "In", "In", "In", "In", "In", "In", "As", "As", "As", "As", "As", "As", "Ga", "Ga", "Ga", "Ga", "Ga", "Ga", "As", "As", "As", "As", "As", "As", "In", "In", "In", "In", "In", "In", "As", "As", "As", "As", "As", "As", "Ga", "Ga", "Ga", "Ga", "Ga", "Ga", "As", "As", "As", "As", "As", "As", "In", "In", "In", "In", "In", "In", "As", "As", "As", "As", "As", "As", "Ga", "Ga", "Ga", "Ga", "Ga", "Y", "As", "As", "As", "Y", "Ga", "As", "As", "Y", "As", "Y", "Y", "Ni", "Ni", "Ni", "Ni", "Ni", "As", "Y", "Y", "Y", "Y", "Y", "Ni", "Ni", "Ni", "Ni", "Ni", "Ni", "Ni", "Ni", "Ni", "Ni", "Ni", "Ni", "Ni", "Ni", "Ni", "Ni", "Ni", "Ni", "Ni", "Ni", "Y", "Y", "Y", "Y", "Y", "Ni", "Ni", "Ni", "Ni", "Ni", "Ni", "Ni", "Ni", "Ni", "Ni", "Ni", "Ni", "Ni", "Ni", "Ni", "Ni", "Ni", "Ni", "Ni", "Ni", "Y", "Y", "Y", "Y", "Y", "Ni", "Ni", "Ni", "Ni", "Ni", "Y", "Y", "Y", "Y", "Y", "Ni", "Ni", "Ni", "Ni", "Ni", "Ni", "Ni", "Ni", "Ni", "Ni", "Ni", "Ni", "Ni", "Ni", "Ni", "Ni", "Ni", "Ni", "Ni", "Ni", "Y", "Y", "Y", "Y", "Y", "Ni", "Ni", "Ni", "Ni", "Ni"], "cartesian_positions_angstrom": [[-7.667, -1.858, -16.819], [-7.669, 0.595, -16.792], [-3.537, 0.587, -16.726], [-7.585, -6.931, -16.719], [-5.591, -10.655, -16.754], [-5.565, -0.622, -16.763], [-3.498, -9.316, -16.735], [-7.721, -9.41, -16.656], [-3.474, -1.853, -16.744], [-7.593, -4.396, -16.755], [-3.454, -6.841, -16.681], [-5.525, -5.651, -16.674], [-9.693, -8.113, -16.65], [-1.394, -3.073, -16.713], [-3.468, -4.352, -16.671], [-9.519, -5.49, -15.307], [-5.696, -3.034, -15.27], [-5.544, -8.46, -15.181], [-1.315, -0.536, -15.112], [-10.074, -10.676, -15.14], [-7.176, -10.733, -14.744], [-6.924, -0.677, -14.808], [-6.855, -5.802, -14.682], [-2.721, -7.96, -14.65], [-2.818, -3.021, -14.701], [-4.19, -5.579, -14.048], [-5.835, -10.732, -12.872], [-8.338, -8.756, -13.104], [-6.777, -1.928, -12.903], [-7.917, -4.508, -12.38], [-1.506, -2.341, -12.835], [-4.16, -3.103, -12.684], [-6.236, -6.927, -12.595], [-10.168, -6.588, -12.727], [-4.077, -0.314, -12.601], [-10.255, -10.817, -12.2], [-3.83, -8.666, -12.137], [-8.245, -0.178, -11.34], [-6.064, -5.546, -10.139], [-2.074, -6.264, -10.031], [-6.6, -10.708, -10.216], [-10.298, -9.406, -9.847], [-3.561, -0.867, -9.709], [-8.193, -6.16, -8.621], [-8.11, -2.05, -8.88], [-4.249, -10.525, -8.842], [-8.321, -10.116, -8.394], [-4.2, -6.374, -8.552], [-5.53, -2.721, -9.305], [-2.154, -3.16, -10.204], [-8.258, -8.085, -7.111], [-8.358, -4.084, -7.301], [-4.223, -8.469, -7.314], [-4.269, -4.197, -7.33], [-4.026, 0.097, -7.386], [0.075, -0.091, -7.336], [-10.431, -8.313, -5.932], [-2.153, -4.115, -5.981], [-6.188, -8.307, -5.854], [-6.302, -4.156, -5.895], [-6.135, -0.027, -6.004], [-2.006, -0.013, -5.96], [-10.385, -10.385, -4.323], [-2.077, -6.231, -4.323], [-6.231, -10.385, -4.323], [-6.231, -6.231, -4.323], [-6.231, -2.077, -4.323], [-2.077, -2.077, -4.323], [-8.308, -10.385, -2.726], [-8.308, -6.231, -2.726], [-4.154, -10.385, -2.726], [-4.154, -6.231, -2.726], [-4.154, -2.077, -2.726], [-8.308, -2.077, -2.726], [-8.308, -8.308, -1.363], [-8.308, -4.154, -1.363], [-4.154, -8.308, -1.363], [-4.154, -4.154, -1.363], [-4.154, 0.0, -1.363], [0.0, 0.0, -1.363], [-10.385, -8.308, 0.0], [-2.077, -4.154, 0.0], [-6.231, -8.308, 0.0], [-6.231, -4.154, 0.0], [-6.231, 0.0, 0.0], [-2.077, 0.0, 0.0], [-10.385, -10.385, 1.597], [-2.077, -6.231, 1.597], [-6.231, -10.385, 1.597], [-6.231, -6.231, 1.597], [-6.231, -2.077, 1.597], [-2.077, -2.077, 1.597], [-8.308, -10.385, 3.195], [-8.308, -6.231, 3.195], [-4.154, -10.385, 3.195], [-4.154, -6.231, 3.195], [-4.154, -2.077, 3.195], [-8.308, -2.077, 3.195], [-8.308, -8.308, 4.557], [-8.308, -4.154, 4.557], [-4.154, -8.308, 4.557], [-4.154, -4.154, 4.557], [-4.154, 0.0, 4.557], [0.0, 0.0, 4.557], [-10.361, -8.275, 5.975], [-2.068, -4.207, 5.94], [-6.249, -8.289, 5.962], [-6.242, -4.2, 5.94], [-6.224, 0.017, 5.921], [-2.088, -0.012, 5.935], [-6.304, -2.078, 7.439], [-2.131, -2.112, 7.473], [-10.302, -10.38, 7.502], [-6.271, -10.393, 7.492], [-6.327, -6.238, 7.604], [-10.268, -6.222, 7.628], [-4.156, -6.213, 9.101], [-8.357, -2.156, 9.048], [-4.126, -10.268, 9.078], [-4.242, -2.236, 9.082], [-8.268, -10.496, 9.227], [-8.285, -6.02, 9.396], [-12.421, -12.467, 10.135], [-4.138, -0.283, 10.464], [-4.042, -8.195, 10.474], [-8.184, -8.132, 10.492], [-4.318, -4.228, 10.547], [-8.296, -2.371, 11.861], [-2.281, -4.102, 11.962], [-10.316, -8.37, 12.076], [-5.925, -8.314, 12.117], [-8.146, -10.412, 12.214], [-8.625, -5.68, 12.231], [-1.934, -0.165, 12.196], [-5.985, -0.138, 12.341], [-4.002, -10.665, 12.353], [-6.068, -4.188, 12.404], [-3.87, -1.981, 13.276], [-3.885, -6.346, 13.148], [-9.46, -6.985, 14.091], [-1.14, -1.472, 14.293], [-5.436, -8.999, 14.315], [-9.406, -11.695, 14.411], [-5.118, -4.086, 14.492], [-7.978, -9.062, 14.643], [-6.826, -6.318, 14.681], [-2.018, -4.206, 14.869], [-6.743, -1.597, 14.891], [-10.884, -9.184, 14.949], [-6.532, -11.606, 14.977], [-2.486, -6.614, 16.236], [-4.59, -7.786, 16.299], [-2.48, -1.655, 16.312], [-4.506, -5.355, 16.346], [-4.506, -2.863, 16.372], [-4.558, -10.329, 16.403], [-4.557, -0.424, 16.386], [-10.811, -11.629, 16.413], [-8.674, -2.823, 16.424], [-6.617, -4.09, 16.415], [-8.736, -10.413, 16.446], [-0.408, -0.368, 16.444], [-8.751, -7.815, 16.437], [-6.593, -9.061, 16.479], [-8.659, -5.392, 16.502], [-12.17, -11.573, 18.383], [-8.012, -9.073, 18.396], [-3.8, -6.636, 18.312], [-7.995, -4.087, 18.379], [-3.81, -1.611, 18.358], [-6.628, -1.626, 18.332], [-6.645, -11.554, 18.36], [-10.767, -9.121, 18.338], [-6.619, -6.599, 18.267], [-2.478, -4.115, 18.305], [-5.203, -9.062, 18.383], [-9.485, -6.63, 18.38], [-5.242, -4.112, 18.356], [-1.156, -1.601, 18.379], [-9.435, -11.642, 18.386], [-0.41, -0.371, 20.34], [-8.714, -10.352, 20.33], [-4.553, -7.836, 20.331], [-8.717, -5.356, 20.32], [-4.557, -2.864, 20.32], [-4.558, -10.337, 20.351], [-8.717, -7.843, 20.339], [-4.553, -5.363, 20.3], [-8.716, -2.856, 20.33], [-4.558, -0.381, 20.344], [-10.79, -11.591, 20.374], [-6.625, -9.093, 20.352], [-2.484, -6.6, 20.367], [-6.626, -4.108, 20.35], [-2.48, -1.617, 20.376], [-6.641, -1.621, 21.728], [-6.64, -11.592, 21.741], [-10.79, -9.095, 21.729], [-6.637, -6.597, 21.702], [-2.488, -4.11, 21.715], [-3.883, -11.59, 22.425], [-8.034, -9.1, 22.402], [-3.881, -6.598, 22.406], [-8.038, -4.104, 22.407], [-3.884, -1.623, 22.418], [-5.28, -9.093, 23.083], [-9.432, -6.598, 23.09], [-5.28, -4.109, 23.092], [-1.125, -1.62, 23.107], [-9.436, -11.593, 23.093], [-5.28, -11.588, 24.477], [-9.442, -9.1, 24.452], [-5.29, -6.601, 24.431], [-9.451, -4.106, 24.464], [-5.285, -1.616, 24.466], [-11.513, -10.34, 24.498], [-7.364, -7.854, 24.474], [-3.207, -5.354, 24.482], [-7.358, -2.852, 24.494], [-3.203, -0.38, 24.497], [-7.356, -0.367, 24.509], [-7.353, -10.352, 24.485], [-3.203, -7.852, 24.479], [-7.366, -5.348, 24.48], [-3.209, -2.863, 24.493], [-6.616, -1.598, 26.464], [-6.641, -11.616, 26.45], [-10.795, -9.089, 26.449], [-6.637, -6.604, 26.397], [-2.542, -4.099, 26.452], [-5.306, -4.109, 26.512], [-1.127, -1.614, 26.518], [-9.432, -11.595, 26.479], [-5.28, -9.103, 26.47], [-9.454, -6.594, 26.5], [-3.905, -11.571, 26.483], [-8.084, -9.118, 26.44], [-3.933, -6.606, 26.427], [-8.09, -4.08, 26.443], [-3.923, -1.643, 26.473]]}, "structure_relaxed_in_r2scan": {"lattice_angstrom": [[-8.308, 0.0, 0.0], [-4.154, -12.462, 0.0], [0.212, -5.924, 45.179]], "species": ["Ni", "Ni", "Ni", "Ni", "Ni", "Ni", "Ni", "Ni", "Ni", "Ni", "Ni", "Ni", "Ni", "Ni", "Ni", "Y", "Y", "Y", "Y", "Y", "Ni", "Ni", "Ni", "Ni", "Ni", "Y", "As", "Y", "As", "Y", "As", "As", "As", "As", "Y", "As", "Y", "Y", "In", "In", "In", "In", "As", "As", "As", "As", "As", "As", "In", "In", "Ga", "Ga", "Ga", "Ga", "Ga", "Ga", "As", "As", "As", "As", "As", "As", "In", "In", "In", "In", "In", "In", "As", "As", "As", "As", "As", "As", "Ga", "Ga", "Ga", "Ga", "Ga", "Ga", "As", "As", "As", "As", "As", "As", "In", "In", "In", "In", "In", "In", "As", "As", "As", "As", "As", "As", "Ga", "Ga", "Ga", "Ga", "Ga", "Ga", "As", "As", "As", "As", "As", "As", "In", "In", "In", "In", "In", "In", "As", "As", "As", "As", "As", "As", "Ga", "Ga", "Ga", "Ga", "Ga", "Y", "As", "As", "As", "Y", "Ga", "As", "As", "Y", "As", "Y", "Y", "Ni", "Ni", "Ni", "Ni", "Ni", "As", "Y", "Y", "Y", "Y", "Y", "Ni", "Ni", "Ni", "Ni", "Ni", "Ni", "Ni", "Ni", "Ni", "Ni", "Ni", "Ni", "Ni", "Ni", "Ni", "Ni", "Ni", "Ni", "Ni", "Ni", "Y", "Y", "Y", "Y", "Y", "Ni", "Ni", "Ni", "Ni", "Ni", "Ni", "Ni", "Ni", "Ni", "Ni", "Ni", "Ni", "Ni", "Ni", "Ni", "Ni", "Ni", "Ni", "Ni", "Ni", "Y", "Y", "Y", "Y", "Y", "Ni", "Ni", "Ni", "Ni", "Ni", "Y", "Y", "Y", "Y", "Y", "Ni", "Ni", "Ni", "Ni", "Ni", "Ni", "Ni", "Ni", "Ni", "Ni", "Ni", "Ni", "Ni", "Ni", "Ni", "Ni", "Ni", "Ni", "Ni", "Ni", "Y", "Y", "Y", "Y", "Y", "Ni", "Ni", "Ni", "Ni", "Ni"], "cartesian_positions_angstrom": [[-7.636, -1.886, -16.861], [-7.644, 0.574, -16.834], [-3.513, 0.565, -16.746], [-7.535, -6.962, -16.736], [-5.557, -10.682, -16.753], [-5.536, -0.657, -16.788], [-3.466, -9.347, -16.727], [-7.685, -9.436, -16.664], [-3.431, -1.894, -16.745], [-7.548, -4.408, -16.743], [-3.428, -6.88, -16.705], [-5.487, -5.676, -16.685], [-9.654, -8.145, -16.649], [-1.35, -3.118, -16.708], [-3.439, -4.374, -16.674], [-9.506, -5.576, -15.354], [-5.642, -3.012, -15.245], [-5.521, -8.455, -15.202], [-1.315, -0.573, -15.11], [-10.03, -10.729, -15.157], [-7.132, -10.761, -14.764], [-6.935, -0.686, -14.867], [-6.832, -5.761, -14.712], [-2.702, -7.995, -14.673], [-2.732, -3.085, -14.674], [-4.151, -5.608, -14.073], [-5.878, -10.737, -12.849], [-8.323, -8.766, -13.186], [-6.792, -1.839, -12.927], [-7.895, -4.43, -12.487], [-1.533, -2.289, -12.782], [-4.116, -3.168, -12.672], [-6.238, -6.916, -12.648], [-10.143, -6.599, -12.738], [-4.064, -0.404, -12.526], [-10.196, -10.792, -12.192], [-3.829, -8.673, -12.142], [-8.203, -0.092, -11.355], [-6.103, -5.598, -10.203], [-2.066, -6.185, -10.066], [-6.64, -10.76, -10.208], [-10.313, -9.352, -9.847], [-3.62, -0.9, -9.635], [-8.2, -6.163, -8.613], [-8.15, -2.035, -8.864], [-4.27, -10.537, -8.833], [-8.345, -10.111, -8.396], [-4.211, -6.379, -8.599], [-5.602, -2.785, -9.43], [-2.164, -3.151, -10.182], [-8.277, -8.089, -7.113], [-8.354, -4.067, -7.309], [-4.256, -8.473, -7.346], [-4.287, -4.182, -7.394], [-4.058, 0.115, -7.369], [0.054, -0.086, -7.345], [-10.458, -8.31, -5.93], [-2.166, -4.117, -5.989], [-6.204, -8.302, -5.85], [-6.296, -4.155, -5.894], [-6.16, -0.019, -5.982], [-2.022, -0.006, -5.945], [-10.385, -10.385, -4.323], [-2.077, -6.231, -4.323], [-6.231, -10.385, -4.323], [-6.231, -6.231, -4.323], [-6.231, -2.077, -4.323], [-2.077, -2.077, -4.323], [-8.308, -10.385, -2.726], [-8.308, -6.231, -2.726], [-4.154, -10.385, -2.726], [-4.154, -6.231, -2.726], [-4.154, -2.077, -2.726], [-8.308, -2.077, -2.726], [-8.308, -8.308, -1.363], [-8.308, -4.154, -1.363], [-4.154, -8.308, -1.363], [-4.154, -4.154, -1.363], [-4.154, 0.0, -1.363], [0.0, 0.0, -1.363], [-10.385, -8.308, 0.0], [-2.077, -4.154, 0.0], [-6.231, -8.308, 0.0], [-6.231, -4.154, 0.0], [-6.231, 0.0, 0.0], [-2.077, 0.0, 0.0], [-10.385, -10.385, 1.597], [-2.077, -6.231, 1.597], [-6.231, -10.385, 1.597], [-6.231, -6.231, 1.597], [-6.231, -2.077, 1.597], [-2.077, -2.077, 1.597], [-8.308, -10.385, 3.195], [-8.308, -6.231, 3.195], [-4.154, -10.385, 3.195], [-4.154, -6.231, 3.195], [-4.154, -2.077, 3.195], [-8.308, -2.077, 3.195], [-8.308, -8.308, 4.557], [-8.308, -4.154, 4.557], [-4.154, -8.308, 4.557], [-4.154, -4.154, 4.557], [-4.154, 0.0, 4.557], [0.0, 0.0, 4.557], [-10.365, -8.243, 5.948], [-2.078, -4.194, 5.917], [-6.251, -8.264, 5.933], [-6.24, -4.185, 5.923], [-6.227, 0.027, 5.91], [-2.09, 0.006, 5.921], [-6.317, -2.069, 7.454], [-2.152, -2.1, 7.469], [-10.325, -10.347, 7.491], [-6.272, -10.36, 7.488], [-6.327, -6.223, 7.606], [-10.261, -6.196, 7.64], [-4.156, -6.17, 9.086], [-8.388, -2.232, 9.012], [-4.142, -10.243, 9.039], [-4.252, -2.201, 9.078], [-8.287, -10.454, 9.175], [-8.278, -5.974, 9.397], [-12.331, -12.494, 10.022], [-4.109, -0.26, 10.506], [-4.043, -8.167, 10.459], [-8.202, -8.167, 10.364], [-4.335, -4.188, 10.576], [-8.282, -2.272, 11.877], [-2.284, -4.051, 11.971], [-10.31, -8.366, 12.022], [-5.919, -8.263, 12.111], [-8.118, -10.407, 12.223], [-8.652, -5.654, 12.283], [-1.953, -0.158, 12.26], [-5.948, -0.14, 12.463], [-3.983, -10.737, 12.254], [-6.085, -4.163, 12.416], [-3.826, -1.96, 13.397], [-3.862, -6.333, 13.19], [-9.457, -7.042, 14.04], [-1.088, -1.483, 14.355], [-5.435, -9.007, 14.281], [-9.347, -11.644, 14.459], [-5.14, -4.091, 14.492], [-7.992, -9.097, 14.663], [-6.83, -6.354, 14.703], [-2.006, -4.225, 14.909], [-6.707, -1.586, 14.929], [-10.897, -9.209, 14.928], [-6.487, -11.596, 14.997], [-2.478, -6.623, 16.238], [-4.576, -7.776, 16.303], [-2.466, -1.649, 16.329], [-4.489, -5.346, 16.347], [-4.484, -2.866, 16.372], [-4.536, -10.32, 16.451], [-4.532, -0.427, 16.427], [-10.796, -11.628, 16.443], [-8.658, -2.816, 16.444], [-6.6, -4.089, 16.417], [-8.721, -10.407, 16.489], [-0.386, -0.378, 16.485], [-8.739, -7.797, 16.436], [-6.569, -9.048, 16.463], [-8.639, -5.38, 16.547], [-12.157, -11.57, 18.412], [-7.98, -9.033, 18.41], [-3.772, -6.639, 18.309], [-7.979, -4.065, 18.404], [-3.788, -1.616, 18.376], [-6.618, -1.617, 18.357], [-6.646, -11.538, 18.378], [-10.755, -9.12, 18.338], [-6.6, -6.59, 18.275], [-2.474, -4.114, 18.326], [-5.223, -9.049, 18.402], [-9.481, -6.645, 18.396], [-5.257, -4.1, 18.37], [-1.164, -1.594, 18.411], [-9.439, -11.633, 18.418], [-0.406, -0.362, 20.363], [-8.705, -10.338, 20.346], [-4.547, -7.822, 20.336], [-8.716, -5.344, 20.329], [-4.555, -2.854, 20.338], [-4.554, -10.325, 20.368], [-8.712, -7.832, 20.356], [-4.546, -5.354, 20.306], [-8.711, -2.847, 20.349], [-4.556, -0.38, 20.362], [-10.784, -11.583, 20.406], [-6.62, -9.083, 20.383], [-2.482, -6.587, 20.38], [-6.616, -4.102, 20.378], [-2.476, -1.61, 20.408], [-6.644, -1.613, 21.745], [-6.641, -11.576, 21.755], [-10.787, -9.08, 21.733], [-6.636, -6.588, 21.712], [-2.487, -4.1, 21.728], [-3.885, -11.58, 22.449], [-8.033, -9.087, 22.426], [-3.876, -6.588, 22.416], [-8.036, -4.092, 22.421], [-3.886, -1.612, 22.441], [-5.272, -9.082, 23.11], [-9.427, -6.586, 23.117], [-5.275, -4.104, 23.117], [-1.126, -1.605, 23.135], [-9.436, -11.581, 23.113], [-5.287, -11.576, 24.499], [-9.447, -9.09, 24.457], [-5.292, -6.589, 24.434], [-9.456, -4.093, 24.474], [-5.291, -1.604, 24.479], [-11.517, -10.334, 24.518], [-7.365, -7.845, 24.498], [-3.205, -5.345, 24.51], [-7.358, -2.843, 24.506], [-3.209, -0.37, 24.523], [-7.362, -0.358, 24.537], [-7.356, -10.338, 24.499], [-3.204, -7.84, 24.493], [-7.371, -5.333, 24.502], [-3.214, -2.85, 24.511], [-6.611, -1.616, 26.485], [-6.662, -11.588, 26.473], [-10.791, -9.066, 26.47], [-6.623, -6.593, 26.402], [-2.532, -4.072, 26.47], [-5.3, -4.11, 26.532], [-1.14, -1.584, 26.537], [-9.453, -11.588, 26.488], [-5.295, -9.097, 26.503], [-9.459, -6.575, 26.531], [-3.912, -11.55, 26.511], [-8.115, -9.122, 26.459], [-3.935, -6.622, 26.45], [-8.09, -4.031, 26.462], [-3.948, -1.642, 26.496]]}}], "notes_on_the_results": {"notes": ["in cell 1 the two interfaces together are rich in the semiconductor's anions, as the search could choose among a face's endings and add atoms; a real contact with fewer to draw on could have another barrier", "at electron barriers under 0.17 eV the Fermi level is inside r²SCAN's own conduction band, whose electrons may hold the barrier up", "in its cell the two crystals have mixed, so the interface isn't abrupt: the barrier there is that of the mixed layer found, and not of the contact's own crystal and face, and the interface energy includes the heat of that reaction, as far as this thin cell and short search let it go", "the search could add or remove atoms at the chemical potentials given, as if from a reservoir, and the interface energy includes what that gained; had the two crystals been their only source, with pure elements left over or the alloy's proportions shifted, the same cells would give 0.41 J/m², or less if those elements reacted in turn", "along (001) this ordered alloy is a stack of pure planes, and the search tried only three of each face's four endings, so which parent compound's layer meets the contact, and a surplus of up to a plane, may come from that limit or from only a slight preference", "the calculated gap is 0.2 to 0.4 eV narrower than the measured one"]}, "run_times": ["structure search with the learned potential PET-MAD (240 atoms): 1,094 s on 16 vCPUs (Intel Xeon).", "r²SCAN relaxation in our DFT code (240 atoms): 556 s on 60 vCPUs (AMD EPYC).", "r²SCAN single point in our DFT code (240 atoms): 1,209 s on 60 vCPUs (AMD EPYC)."]}